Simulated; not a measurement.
{"formula": "Cu2AsS3", "space_group": "Cmc2_1", "property": "Bader charges", "method": {"name": "r²SCAN, with Bader's analysis of the density", "program": "our DFT code", "known_error": "In our tests on over 100 crystals, our DFT code's and VASP's mean charges of an element differed by 0.01 e in the median, and by about 0.3 e at most, in perchlorates, where our DFT code's match a calculation with all the electrons."}, "notes": ["A Bader charge is not an oxidation state: in a salt it's usually smaller, and in an alloy it also counts how the atoms share the space.", "Our own script averages the atoms' charges, and gives any maximum of the density on a bond between two like atoms of a non-metal or metalloid to those atoms.", "Electrons between the atoms, as in an electride, count as an atom's unless the density has a maximum there."], "structure": {"cell": {"a": 10.775, "b": 7.253, "c": 6.043}, "sites": [["Cu", "8b", 0.1765, 0.1504, 0], ["As", "4a", 0, 0.3038, 0.4857], ["S", "4a", 0, 0.2601, 0.8506], ["S", "8b", 0.1754, 0.1473, 0.3731]], "relaxed_in": "r²SCAN", "starting_structure": "a calculated one from the Alexandria database"}, "values": {"mean_charges_e": {"Cu": 0.61, "As": 0.83, "S": -0.68}, "mean_basin_volumes_Å3": {"Cu": 13.5, "As": 20.9, "S": 23.4}}, "ground_state": {"method": "r²SCAN", "program": "our DFT code", "energy_above_hull_meV_per_atom": 72, "magnetic_order": "none"}, "run_times": {"this_property": ["Our DFT code, r²SCAN single point with Bader charges (12 atoms, 360 k-points): 65 s on 4 vCPUs (AMD EPYC)."]}}